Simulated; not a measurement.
{"fragment": "CH3C(O)2CHC(CH)O", "formula": "C5H5O3", "face": "Rh(100)", "about": "Part of a network of reactions for the thermal atomic layer deposition of Rh on itself. The slab was cut from the crystal at rev-vdW-DF2's lattice (a = 3.811 Å), and is 7.6 Å thick, with its lowest 60% of atoms held. In rev-vdW-DF2 its surface energy is 14% above that of the lowest face that was tried, (111). In rev-vdW-DF2's tests of this slab with Cl, CO and an adatom, a finer k-mesh than the energies' moved an energy of adsorption by up to 0.01 eV (0.6%), a wider cell (where the site was the same) by 0.007 eV (0.4%), and more held layers by 0.02 eV (1.1%), where the percentages are of those energies' mean size.", "method": "Plane-wave PAW DFT. rev-vdW-DF2 made the structures and vibrations, from starts that learned potentials proposed, and r²SCAN+rVV10, optB88-vdW and RPBE are single points on those structures. optB88-vdW is close kin to rev-vdW-DF2, so their agreement shows little, and RPBE has no dispersion, so it binds large fragments too weakly. A star marks what is adsorbed. Each fragment is alone in its cell on a clean face, where a film that grows is crowded and rough. Energies are electronic, with no zero-point energy unless they say so. The slab is Rh80, with its lowest 48 atoms held, in a cell of 1.16 nm² by 25 Å, with a dipole correction. Its k-mesh is 2×2 shifted for structures and 3×3 for energies, which are extrapolated from a Gaussian smearing of 0.2 eV. Each energy had a search for lower electronic states. rev-vdW-DF2's also tested for a magnet, and the other methods have spin only where it found one. Free molecules and solids were relaxed in rev-vdW-DF2 too, in cells and meshes of their own, and each method has one cutoff for them and the slab. Atoms count as bonded within 1.22 times the sum of their covalent radii plus 0.1 Å, and hollows of different stacking aren't told apart. Wavenumbers are with the slab held still, so by the reduced mass the stretch of a bond to one of its atoms is too low, by up to about half where that atom is much the lighter.", "search": "The learned potential PET-MAD relaxed 112 starts, which were made by docking it at random sites. It then tried 96 changes to the lowest. Another learned potential relaxed 144 more starts. DFT relaxed 3 of the proposed structures.", "known_errors": ["Against 9 binding energies of H, O and small molecules on Ru, Rh and Ir, derived from measurements, the mean absolute error was 0.33 eV (29% of the mean size) in rev-vdW-DF2, 0.49 (43%) in r²SCAN+rVV10, 0.33 (29%) in optB88-vdW and 0.29 (25%) in RPBE. In rev-vdW-DF2, all of them were too strong. RPBE's error is mostly that of NH₃ and two alkanes, which it binds too weakly or not at all. In rev-vdW-DF2, 7 differences between them of over 0.2 eV (0.61 on average) were 25% off, and 100% had the right sign. So rev-vdW-DF2 missed our pass mark (0.2 eV and 25%, with differences under 50% off and 85% right in sign). Trends between faces are barely tested. No measured case had a halogen, a precursor or a large ligand, or was on Mo or a compound.", "A random 75 early fragments were searched again, about three times as hard and from another seed. In rev-vdW-DF2 that found a state over 0.1 eV lower (3% of a mean formation energy) in 6 of them, by at most 0.8 eV. The larger ones among them had had about 50 to 65 starts on PET-MAD, where later ones have 112."], "first_starts_that_became_something_else_on_PET-MAD": {"CH3C(O)CHC(CH)O* + O*": 17, "cyclo[C(CH3)(O)CHC(O)CHO]*": 5, "cyclo[C(CH3)(O)CH(C(CH)(O))O]*": 4, "CH3C(O)OCHC(CH)O*": 4, "others": 9}, "formation_energy_eV": {"reaction": "5 CH4(g) + 3 H2O(g) → CH3C(O)2CHC(CH)O* + 10.5 H2(g)", "rev-vdW-DF2": 5.32, "r²SCAN+rVV10": 5.71, "optB88-vdW": 5.2, "RPBE": 8.18, "range": "2.98 eV, 49% of their mean size (0.51 eV without RPBE)", "signs": "agree"}, "in_rev-vdW-DF2": {"bonded": "C to 2 Rh; C to 1 Rh (×2); O to 1 Rh (×2); O to 2 Rh", "bonds_to_the_slab_Å": {"C1–Rh(s)": [2.01, 2.02], "C3–Rh(s)": [2.44], "O4–Rh(s)": [2.06], "C5–Rh(s)": [2.1], "O12–Rh(s)": [2.07, 2.07], "O13–Rh(s)": [1.98]}, "own_bonds_Å": {"C1–C3": 1.49, "C3–O4": 1.31, "C3–C5": 1.45, "C5–C7": 1.54, "C7–C8": 1.53, "C7–O12": 1.47, "C7–O13": 1.38}, "bader_charge_e": -1.34, "bader_charges_e": {"C1": -0.22, "C3": 0.64, "O4": -1.0, "C5": -0.11, "C7": 0.94, "C8": 0.04, "O12": -0.89, "O13": -0.94}, "work_function_eV": {"clean": 5.37, "with_it": 5.09}, "d_band_centre_of_the_bonded_atoms_when_clean_eV": -1.69, "largest_move_of_a_slab_atom_Å": 0.2, "wavenumbers_cm-1": "118 137 163 197 226 244 307 325 336 389 415 475 490 519 564 580 620 629 670 710 804 862 897 911 1028 1047 1083 1116 1177 1224 1300 1341 1419 1428 2945 2957 3011 3034 3041", "poses_and_their_eV_above_it_on_the_structures_mesh": [["C to 2 Rh; C to 1 Rh (×2); O to 1 Rh (×2); O to 2 Rh", 0.0], ["C to 2 Rh; C to 1 Rh (×2); O to 1 Rh; O to 2 Rh (×2)", 0.13], ["C to 2 Rh; C to 1 Rh (×2); O to 2 Rh (×3)", 0.15]], "structure_Å": "C1 0.00 0.00 1.58; H2 0.70 -0.08 2.43; C3 -1.43 0.23 1.92; O4 -2.19 -0.82 2.10; C5 -1.97 1.57 2.08; H6 -2.94 1.60 2.58; C7 -1.14 2.83 2.37; C8 -0.76 2.96 3.85; H9 -0.19 3.89 3.99; H10 -1.67 2.99 4.46; H11 -0.14 2.11 4.15; O12 0.13 2.83 1.62; O13 -1.89 3.93 2.01; Rh(s) 0.39 -1.26 0.06; Rh(s) 0.47 1.39 0.18; Rh(s) -2.33 1.45 0.02; Rh(s) -2.34 -1.28 0.10; Rh(s) 0.43 4.15 0.06; Rh(s) -2.33 4.13 0.09"}, "run_times": ["a search for a fragment's poses with the learned potential PET-MAD (93 atoms): 858 s on 16 vCPUs (AMD EPYC).", "relaxations with a learned potential, and not DFT (93 atoms): 15 s on one shared H100.", "rev-vdW-DF2 relaxation of a slab, 4 runs (80 to 93 atoms): 67 to 321 s each on 16 vCPUs (AMD EPYC, Intel Xeon).", "rev-vdW-DF2 single point on a slab, with a search for lower electronic states, 3 runs (80 to 93 atoms): 36 to 728 s each on 16 vCPUs (AMD EPYC).", "r²SCAN+rVV10 single point on a slab, with a search for lower electronic states, 2 runs (80 to 93 atoms): 157 to 238 s each on 16 vCPUs (AMD EPYC).", "optB88-vdW single point on a slab, with a search for lower electronic states, 2 runs (80 to 93 atoms): 64 to 129 s each on 16 vCPUs (AMD EPYC, Intel Xeon).", "RPBE single point on a slab, with a search for lower electronic states, 2 runs (80 to 93 atoms): 82 to 153 s each on 16 vCPUs (AMD EPYC, Intel Xeon).", "rev-vdW-DF2 force constants of an adsorbate by finite differences in the DFT code, 3 runs (93 atoms): 569 to 740 s each on 16 vCPUs (AMD EPYC)."]}